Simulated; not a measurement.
{"material": "amorphous Al₀.₉Zr₀.₁O₁.₁₃N₀.₂₈ on GaN", "family": "amorphous insulators on GaN and silicon carbide", "design": {"channel": "GaN", "host": "Al", "guest": "Zr", "share": 0.1, "nitrogen": 0.2}, "what": "one cell of amorphous Al₀.₉Zr₀.₁O₁.₁₃N₀.₂₈", "formula": "Al46Zr5N14O58", "method": "Quenched from the melt with the learned potential PET-MAD, which also gave the vibrations, and relaxed with its cell in r²SCAN (our DFT code). The gap with vibrations is from one snapshot, so its difference from the gap at rest is noisy. A gap is at Γ. It passes over one filled level for every 20 anions, and up to as many empty ones that are spread over fewer than ten atoms. The optical permittivity is from r²SCAN in VASP.", "check_against_measurements": {"summary": "Barriers for holes were compared with 18 photoemission values from three groups, mostly of simple oxides on GaN. A change of insulator within one group's values was 0.63 eV off, against 1.03 eV for predicting no change, but among the metal oxides alone it was hardly better than predicting no change. Barriers for electrons failed the same check (1.6 eV off, no better than no change), and oxynitrides, the interface's own dipole and the other properties are unchecked.", "properties": {"barrier for holes": {"bar": "missed, with an error in a change of 0.63 eV, where 0.5 was allowed and predicting no change gives 1.03", "least_change_taken_as_resolved": "0.65 eV"}}, "failed": {"barrier for electrons": "an error in a change of 1.63 eV, against a bar of 0.50 and 1.60 for predicting no change"}}, "known_limit": "Against 12 measured cases on GaN and SiC, ten of this method's conduction edges were within about 0.8 eV, as often high as low. MgO's was about 3 eV too low, and that of an oxide of Al and Ti 1.5 eV too high. So a change in the barrier for electrons between insulators was no better than predicting none.", "caveats": ["By our own rule, a cell is partly crystallised if its cations' strongest Bragg peak is over half a perfect crystal's. Glassy ones have 0.15 to 0.4 of it, and some lie between.", "The hybrid's gaps of these glasses can miss those of real films by about 2 eV either way. Silica's is 9.9 eV against a measured 8.9 (Afanas'ev and Stesmans, 2000), and MgO's barriers on GaN are 2.3 eV for holes and 0.1 for electrons, against a measured 1.2 and 2.8 (Supardan and colleagues, 2019)."], "quench_ps": 13.8, "partly_crystallised": false, "gap_ev": {"r2scan": 4.118, "hse06": 5.684, "dielectric_dependent_pbe0": 6.946, "dielectric_dependent_pbe0_with_vibrations": 5.91}, "cations": {"Al": {"anions_around": 4.261, "median_bond_angstrom": 1.822}, "Zr": {"anions_around": 6.4, "median_bond_angstrom": 2.182}}, "largest_force_left_ev_angstrom": 0.046, "structure_from_learned_potential": {"lattice_angstrom": [[11.199, 0.0, 0.0], [0.0, 11.199, 0.0], [0.0, 0.0, 11.199]], "sites_fractional": [["O", 0.2151, 0.5577, 0.0611], ["O", 0.8235, 0.3848, 0.3754], ["N", 0.9474, 0.205, 0.0136], ["O", 0.0111, 0.9524, 0.148], ["Al", 0.4748, 0.5275, 0.2519], ["O", 0.4087, 0.681, 0.6891], ["Al", 0.5479, 0.0062, 0.0931], ["O", 0.8037, 0.1229, 0.8019], ["Al", 0.3412, 0.8638, 0.0102], ["O", 0.6884, 0.7412, 0.397], ["O", 0.5726, 0.351, 0.9238], ["O", 0.8485, 0.6039, 0.2814], ["Al", 0.3891, 0.6036, 0.8277], ["N", 0.1448, 0.1531, 0.214], ["Al", 0.826, 0.6839, 0.4255], ["N", 0.3433, 0.0369, 0.3569], ["Al", 0.8297, 0.1005, 0.9528], ["Al", 0.0406, 0.7366, 0.6198], ["Al", 0.3259, 0.1575, 0.966], ["Al", 0.3044, 0.43, 0.0105], ["Al", 0.6684, 0.8984, 0.7143], ["Zr", 0.6969, 0.493, 0.9175], ["Al", 0.7565, 0.0031, 0.4854], ["Al", 0.0828, 0.2411, 0.9169], ["O", 0.1233, 0.8634, 0.3388], ["Al", 0.6946, 0.1532, 0.1864], ["Al", 0.1311, 0.8435, 0.1747], ["O", 0.2416, 0.6563, 0.3495], ["Al", 0.0566, 0.5635, 0.1009], ["O", 0.0718, 0.3968, 0.5591], ["N", 0.8485, 0.1914, 0.2212], ["Al", 0.9901, 0.1099, 0.1593], ["O", 0.226, 0.6144, 0.809], ["N", 0.2919, 0.8704, 0.1728], ["Zr", 0.1638, 0.463, 0.702], ["O", 0.1655, 0.3394, 0.0158], ["Al", 0.8922, 0.9614, 0.7618], ["Al", 0.2262, 0.4979, 0.3931], ["O", 0.493, 0.1554, 0.5045], ["O", 0.446, 0.4753, 0.1052], ["O", 0.5602, 0.9973, 0.7418], ["O", 0.6929, 0.0722, 0.0436], ["Al", 0.8529, 0.2284, 0.3822], ["Al", 0.7798, 0.2693, 0.7502], ["N", 0.4058, 0.7971, 0.4536], ["O", 0.3922, 0.0599, 0.0748], ["O", 0.623, 0.7759, 0.6281], ["N", 0.997, 0.8176, 0.7611], ["O", 0.0268, 0.6108, 0.9516], ["O", 0.5576, 0.5583, 0.5394], ["O", 0.1968, 0.3609, 0.3094], ["Al", 0.2857, 0.0397, 0.2074], ["Al", 0.5154, 0.3354, 0.0699], ["O", 0.7993, 0.6339, 0.8477], ["O", 0.6015, 0.2729, 0.175], ["O", 0.0622, 0.54, 0.3867], ["O", 0.179, 0.11, 0.9316], ["O", 0.81, 0.38, 0.8536], ["N", 0.6537, 0.6484, 0.0455], ["Al", 0.4499, 0.443, 0.5154], ["O", 0.9348, 0.9805, 0.9234], ["Al", 0.1803, 0.669, 0.9469], ["Al", 0.1334, 0.3189, 0.169], ["Al", 0.5063, 0.7062, 0.0688], ["O", 0.5087, 0.865, 0.0441], ["Al", 0.9275, 0.4642, 0.5942], ["Zr", 0.0548, 0.2083, 0.6147], ["Al", 0.9521, 0.6584, 0.8184], ["O", 0.3631, 0.4416, 0.857], ["O", 0.3801, 0.7023, 0.9621], ["N", 0.1412, 0.8295, 0.9855], ["O", 0.1925, 0.7815, 0.5843], ["N", 0.9666, 0.7543, 0.4692], ["O", 0.4089, 0.3351, 0.6386], ["O", 0.8615, 0.7722, 0.0498], ["Zr", 0.1351, 0.9474, 0.8319], ["O", 0.3697, 0.2835, 0.0449], ["Al", 0.571, 0.803, 0.4741], ["Al", 0.9916, 0.9115, 0.4226], ["Al", 0.6183, 0.2367, 0.55], ["Al", 0.3581, 0.1902, 0.581], ["O", 0.3289, 0.0382, 0.6451], ["N", 0.1113, 0.3044, 0.7699], ["O", 0.3267, 0.9359, 0.8658], ["Al", 0.7501, 0.7494, 0.9494], ["Al", 0.9395, 0.4756, 0.3133], ["O", 0.2864, 0.5296, 0.5491], ["Al", 0.1517, 0.2184, 0.3728], ["O", 0.0765, 0.9992, 0.519], ["N", 0.2149, 0.1955, 0.5179], ["Al", 0.6885, 0.4774, 0.4322], ["O", 0.5889, 0.3617, 0.4669], ["O", 0.7402, 0.163, 0.4787], ["O", 0.6071, 0.9575, 0.4622], ["Al", 0.0834, 0.697, 0.3555], ["Al", 0.9737, 0.866, 0.0201], ["O", 0.7443, 0.8679, 0.8457], ["Al", 0.5607, 0.6416, 0.6692], ["O", 0.6277, 0.5215, 0.2874], ["N", 1.0, 0.4226, 0.1703], ["Al", 0.5021, 0.0487, 0.3844], ["O", 0.8644, 0.9839, 0.3796], ["O", 0.8719, 0.315, 0.6297], ["Zr", 0.2481, 0.9606, 0.4948], ["O", 0.5577, 0.5706, 0.8088], ["Al", 0.3219, 0.6944, 0.5561], ["O", 0.4102, 0.1746, 0.8316], ["O", 0.0632, 0.6966, 0.1925], ["O", 0.0273, 0.0597, 0.7347], ["Al", 0.3486, 0.7677, 0.2992], ["N", 0.0083, 0.5793, 0.6851], ["O", 0.453, 0.6812, 0.2165], ["Al", 0.4812, 0.3194, 0.7925], ["Al", 0.7299, 0.5752, 0.1763], ["O", 0.3912, 0.4665, 0.3675], ["O", 0.5847, 0.0473, 0.2438], ["O", 0.7712, 0.445, 0.0876], ["Al", 0.4187, 0.0235, 0.7714], ["O", 0.6252, 0.2759, 0.7034], ["O", 0.8078, 0.5509, 0.5195], ["O", 0.0005, 0.2169, 0.4251], ["O", 0.7945, 0.9544, 0.6307], ["Al", 0.878, 0.3262, 0.1092]]}, "structure_after_r2scan": {"lattice_angstrom": [[11.096, 0.089, 0.115], [0.089, 11.212, 0.07], [0.115, 0.07, 11.256]], "sites_fractional": [["O", 0.215, 0.5542, 0.0612], ["O", 0.8213, 0.3844, 0.3733], ["N", 0.9463, 0.2054, 0.0147], ["O", 0.01, 0.9524, 0.1463], ["Al", 0.4741, 0.5244, 0.2509], ["O", 0.4072, 0.68, 0.6869], ["Al", 0.5482, 0.0033, 0.0926], ["O", 0.8068, 0.1257, 0.8014], ["Al", 0.337, 0.8633, 0.0097], ["O", 0.6876, 0.7413, 0.396], ["O", 0.5749, 0.3497, 0.9231], ["O", 0.8485, 0.6038, 0.2792], ["Al", 0.3893, 0.6032, 0.8264], ["N", 0.145, 0.1522, 0.2136], ["Al", 0.8262, 0.6835, 0.4235], ["N", 0.341, 0.0361, 0.3573], ["Al", 0.8315, 0.103, 0.9518], ["Al", 0.0394, 0.7386, 0.6204], ["Al", 0.3245, 0.1599, 0.9699], ["Al", 0.3067, 0.4287, 0.0102], ["Al", 0.6686, 0.8975, 0.7132], ["Zr", 0.6973, 0.495, 0.9177], ["Al", 0.7567, 0.0034, 0.4862], ["Al", 0.0824, 0.2425, 0.9175], ["O", 0.1224, 0.86, 0.3359], ["Al", 0.6949, 0.1491, 0.1874], ["Al", 0.1308, 0.8424, 0.1734], ["O", 0.2423, 0.6547, 0.3551], ["Al", 0.055, 0.5634, 0.1026], ["O", 0.0771, 0.4012, 0.5602], ["N", 0.848, 0.1901, 0.2232], ["Al", 0.9898, 0.1093, 0.1604], ["O", 0.225, 0.6134, 0.8108], ["N", 0.2922, 0.8697, 0.1728], ["Zr", 0.1654, 0.4648, 0.7038], ["O", 0.1681, 0.3364, 0.0143], ["Al", 0.8923, 0.9609, 0.7619], ["Al", 0.2247, 0.4941, 0.3952], ["O", 0.4903, 0.1561, 0.5034], ["O", 0.4477, 0.4742, 0.1048], ["O", 0.56, 0.001, 0.7319], ["O", 0.6939, 0.0719, 0.0436], ["Al", 0.8527, 0.2287, 0.3824], ["Al", 0.7796, 0.2719, 0.7488], ["N", 0.4054, 0.798, 0.4526], ["O", 0.3918, 0.0594, 0.0754], ["O", 0.6229, 0.7765, 0.6279], ["N", 0.9979, 0.818, 0.7624], ["O", 0.0273, 0.6136, 0.9546], ["O", 0.5573, 0.5579, 0.5388], ["O", 0.1985, 0.3595, 0.3075], ["Al", 0.2852, 0.037, 0.209], ["Al", 0.5185, 0.3337, 0.0701], ["O", 0.8004, 0.6363, 0.8503], ["O", 0.6039, 0.272, 0.1757], ["O", 0.0605, 0.5382, 0.3841], ["O", 0.1793, 0.11, 0.9313], ["O", 0.8112, 0.3828, 0.8484], ["N", 0.6533, 0.6481, 0.0456], ["Al", 0.4487, 0.4432, 0.5165], ["O", 0.9369, 0.9815, 0.9217], ["Al", 0.1829, 0.6696, 0.949], ["Al", 0.1361, 0.318, 0.1689], ["Al", 0.5034, 0.7054, 0.0683], ["O", 0.5084, 0.8639, 0.0415], ["Al", 0.9292, 0.4674, 0.5952], ["Zr", 0.0539, 0.2136, 0.616], ["Al", 0.9543, 0.6599, 0.8209], ["O", 0.3653, 0.4408, 0.8564], ["O", 0.3781, 0.7013, 0.9614], ["N", 0.1436, 0.8301, 0.9867], ["O", 0.1922, 0.7831, 0.5855], ["N", 0.966, 0.7526, 0.4702], ["O", 0.4066, 0.3342, 0.64], ["O", 0.8583, 0.7765, 0.05], ["Zr", 0.1369, 0.9502, 0.8313], ["O", 0.3728, 0.2829, 0.0475], ["Al", 0.5708, 0.8056, 0.4744], ["Al", 0.9921, 0.9095, 0.4211], ["Al", 0.6153, 0.2351, 0.551], ["Al", 0.3549, 0.1918, 0.583], ["O", 0.3241, 0.0405, 0.65], ["N", 0.1107, 0.3053, 0.7698], ["O", 0.3287, 0.9347, 0.8656], ["Al", 0.7485, 0.7515, 0.9507], ["Al", 0.9388, 0.4741, 0.3133], ["O", 0.2875, 0.5295, 0.5506], ["Al", 0.1534, 0.216, 0.3722], ["O", 0.0751, 0.9976, 0.5138], ["N", 0.2135, 0.1951, 0.5175], ["Al", 0.6876, 0.4773, 0.4318], ["O", 0.5888, 0.3615, 0.4688], ["O", 0.741, 0.1627, 0.4814], ["O", 0.6071, 0.959, 0.4621], ["Al", 0.0836, 0.6954, 0.3548], ["Al", 0.9735, 0.8668, 0.0205], ["O", 0.7427, 0.8699, 0.8448], ["Al", 0.5612, 0.6411, 0.667], ["O", 0.6273, 0.5213, 0.2875], ["N", 0.9998, 0.4204, 0.1701], ["Al", 0.5002, 0.0499, 0.3842], ["O", 0.8642, 0.9824, 0.3782], ["O", 0.8735, 0.318, 0.6279], ["Zr", 0.2482, 0.9616, 0.4988], ["O", 0.5589, 0.5722, 0.8078], ["Al", 0.3216, 0.6936, 0.5545], ["O", 0.4105, 0.1751, 0.8346], ["O", 0.0647, 0.6957, 0.1927], ["O", 0.0316, 0.059, 0.7311], ["Al", 0.3473, 0.7676, 0.3005], ["N", 0.008, 0.5804, 0.6865], ["O", 0.4497, 0.6783, 0.2156], ["Al", 0.4819, 0.319, 0.7938], ["Al", 0.7298, 0.5762, 0.1757], ["O", 0.3911, 0.4632, 0.3688], ["O", 0.5826, 0.0441, 0.2423], ["O", 0.7713, 0.4457, 0.0863], ["Al", 0.4182, 0.0262, 0.7723], ["O", 0.6246, 0.2762, 0.7026], ["O", 0.8084, 0.5496, 0.517], ["O", 0.0007, 0.2207, 0.4259], ["O", 0.7966, 0.9543, 0.6306], ["Al", 0.8765, 0.3255, 0.1122]]}, "run_times": ["r²SCAN and HSE06 on the channel's crystal in our DFT code (4 atoms): 11 s on 16 vCPUs (Intel Xeon).", "melt, quench and vibrations of the glass with PET-MAD, 6 runs (123 atoms): 1,452 to 2,868 s each on 4 vCPUs (AMD EPYC, Intel Xeon).", "r²SCAN relaxation of the glass in our DFT code, 6 runs (123 atoms): 143 to 448 s each on 16 vCPUs (AMD EPYC, Intel Xeon).", "levels of the glass in our DFT code, once with HSE06 and twice with dielectric-dependent PBE0, 6 runs (123 atoms): 158 to 233 s each on 16 vCPUs (AMD EPYC, Intel Xeon).", "melt and quench of the insulator on the channel with PET-MAD, 10 runs (306 atoms): 778 to 1,897 s each on 16 vCPUs (AMD EPYC, Intel Xeon).", "r²SCAN relaxation of the stack in our DFT code, 10 runs (396 atoms): 290 to 830 s each on 16 vCPUs (AMD EPYC)."]}